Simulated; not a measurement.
{"step": "AlH(CH3)2* → AlH(CH3)* + CH3*", "covered_by": "(Cp)*, 7 in the cell, or 3.8 a nm²", "abbreviations": {"Cp": "cyclopentadienyl, C5H5"}, "face": "θ-CuAl₂(001)", "about": "Part of a network of reactions for the thermal atomic layer deposition of CuAl2 on itself. The slab was cut from the crystal at rev-vdW-DF2's lattice (a = 6.044, c = 4.870 Å), and is 7.1 Å thick, with its lowest 55% of atoms held and Al outermost. In rev-vdW-DF2 it had the lowest surface energy of 29 endings of 9 low-index faces that aren't polar, each in its smallest cell, at chemical potentials midway between those of the film's equilibria with its two neighbouring solids. In rev-vdW-DF2's tests of this slab with Cl, CO and an adatom, a finer k-mesh than the energies' moved an energy of adsorption by up to 0.07 eV (5.8%), a wider cell (where the site was the same) by 0.02 eV (1.8%), and more held layers by 0.10 eV (8.0%), where the percentages are of those energies' mean size. The film is taken to be this form of the crystal, though it may grow in another, or be amorphous.", "method": "Plane-wave PAW DFT in our DFT code. rev-vdW-DF2 made the structures and vibrations, from starts that learned potentials proposed, and r²SCAN+rVV10, optB88-vdW and RPBE are single points on those structures. optB88-vdW is close kin to rev-vdW-DF2, so their agreement shows little. RPBE has no dispersion, so it binds large fragments too weakly, to the slab and to each other. A star marks what is adsorbed. Energies are electronic, with no zero-point energy unless they say so. PET-MAD ran with D3 dispersion. The slab is Al80Cu30, with its lowest 60 atoms held, in a cell of 1.83 nm² by 27.5 Å, with a dipole correction. Its k-mesh is 2×2 shifted for structures and 3×3 for energies, which are extrapolated from a Gaussian smearing of 0.2 eV. Each energy had a search for lower electronic states. rev-vdW-DF2's also tested for a magnet, and the other methods have spin only where it found one. In a bond or a structure the slab's atoms are marked (s) and the layer's (l), and z is from the slab's highest atom under the layer alone. Atoms count as bonded within 1.22 times the sum of their covalent radii plus 0.1 Å, and hollows of different stacking aren't told apart. Wavenumbers are with the slab held still, so by the reduced mass the stretch of a bond to one of its atoms is too low, by up to about half where that atom is much the lighter. The layer is held still too, so the stretch of a heavy atom's bond to one of its light atoms can be several times too low. The layer's copies are spectators, and whatever the equation names is added to them. Every structure has that same count, which stay whole on the slab but are arranged anew, and its energy is taken against the layer alone, as its own search arranged it, which needn't be the lowest way. What is added can squeeze the spectators into the rest of a small cell, which can cost more than on a wide face at this coverage. Only a metal atom that is added, bare or in a complex, may bond to spectators, and not if one of its ligands is their like. Any other bond to one counts as another species, and so as another step. Whether such a layer would form, or last at a process's temperature, isn't tested here. Each reactant and product is at its lowest found, in a cell of its own with the whole layer. But AlH(CH3)2* was sought by landing the free molecule, so a lower form may lie behind a barrier. A path may pass through such a form, and the values still count from the given one.", "the_layer_alone_in_rev-vdW-DF2": {"copies_by_their_bonds": {"C to 1 Al (×3)": 3, "C to 1 Al (×2)": 2, "C to 1 Al": 2}, "it_rebuilds_the_face": "It moves atoms of the slab by up to about 0.9 Å."}, "search": "The learned potential PET-MAD began 18 scans and 40 guesses with the bonds half made, tried tops in 64 further arrangements of the spectators, and refined the lowest. Another search began from a low pose of AlH(CH3)2* that DFT had relaxed, and DFT also tried pulling that apart. DFT tried only the lowest few paths, and a lower one may exist. Moves between sites, of the spectators too, are taken to be faster than the step.", "known_errors": ["Against 15 barriers of small molecules on Ru, Rh, Ir and NiAl, derived from measurements (three are those of functionals that match molecular beams, one of them RPBE), the mean absolute error was 0.41 eV (46% of the mean size) in rev-vdW-DF2, 0.50 (55%) in r²SCAN+rVV10, 0.35 (39%) in optB88-vdW and 0.16 (18%) in RPBE. On average rev-vdW-DF2 put the 7 from the gas 0.56 eV (77%) too low, the 5 splittings on the surface 0.29 eV (31%) too low and the 3 recombinations 0.28 eV (22%) too high. In rev-vdW-DF2, 29 differences between them of over 0.2 eV (0.87 on average) were 58% off, and 86% had the right sign. So rev-vdW-DF2 missed our pass mark (0.2 eV and 25%, with differences under 50% off and 85% right in sign). RPBE met it. Trends between faces are barely tested. No measured case had a halogen, a precursor or a large ligand, or was on Mo or a silicide.", "In all 26 whole reactions that were checked against tabulated enthalpies (of metal halides, carbonyls and RuO₄), all four methods put the way from the gaseous precursor to the film too far uphill, by a mean 1.6 to 1.9 eV a molecule (47% to 57% of the mean size). Their spread doesn't show this error, and how it's shared among the steps is unknown.", "That check is of clean faces. Among spectators only two values were checked, water's binding among O on Ru and CO's barrier to burning among O on Rh (with 0.44 of a layer, against the measured 0.5), and the mean absolute error was 0.18 eV (20% of the mean size) in rev-vdW-DF2, 0.33 (37%) in r²SCAN+rVV10, 0.18 (21%) in optB88-vdW and 0.27 (30%) in RPBE. These are too few for a pass.", "A lower arrangement may exist. A fragment that is no step's reactant has seldom had such a start.", "Of 161 random states and tops on covered faces, a search twice as long from another seed found one lower by over 0.1 eV for 29 (18%), by 1.12 eV at most, and only a higher one for 25. It found one for 1 of the 2 that had none.", "In 14 random cases with no spin in the narrower cells, VASP's r²SCAN+rVV10 gave the saddles' heights over their two ends within 0.008 eV of this program's on average (1.0% of their mean size), and 0.04 eV at worst."], "outcome": "The top is a saddle that was converged on DFT's forces, with a negative curvature along its mode. DFT relaxations from its two sides gave the structures before and after it. Those could stop at 0.05 eV/Å, so either may be a shelf and no true minimum.", "top_above_the_reactants_eV": {"covered": {"rev-vdW-DF2": 1.31, "r²SCAN+rVV10": 1.3, "optB88-vdW": 1.28, "RPBE": 2.01, "range": "0.73 eV, 49% of their mean size (0.03 eV without RPBE)"}, "clean": {"rev-vdW-DF2": 0.17, "r²SCAN+rVV10": 0.1, "optB88-vdW": 0.22, "RPBE": 0.28}}, "top_above_the_free_molecule_eV": {"covered": {"rev-vdW-DF2": 0.49, "r²SCAN+rVV10": 0.38, "optB88-vdW": 0.35, "RPBE": 1.88, "range": "1.53 eV, 197% of their mean size (0.14 eV without RPBE)", "signs": "agree"}, "clean": {"rev-vdW-DF2": -1.36, "r²SCAN+rVV10": -1.61, "optB88-vdW": -1.34, "RPBE": -0.69}}, "top_above_the_products_eV": {"covered": {"rev-vdW-DF2": 0.41, "r²SCAN+rVV10": 0.62, "optB88-vdW": 0.2, "RPBE": 0.52, "range": "0.42 eV, 96% of their mean size (0.42 eV without RPBE)"}, "clean": {"rev-vdW-DF2": 0.24, "r²SCAN+rVV10": 0.07, "optB88-vdW": 0.37, "RPBE": 0.47}}, "reaction_energy_eV": {"covered": {"rev-vdW-DF2": 0.9, "r²SCAN+rVV10": 0.68, "optB88-vdW": 1.08, "RPBE": 1.49, "range": "0.81 eV, 78% of their mean size (0.40 eV without RPBE)", "signs": "agree"}, "clean": {"rev-vdW-DF2": -0.07, "r²SCAN+rVV10": 0.03, "optB88-vdW": -0.15, "RPBE": -0.19}}, "rise_of_the_top_from_the_clean_face_eV": {"rev-vdW-DF2": 1.85, "r²SCAN+rVV10": 1.99, "optB88-vdW": 1.69, "RPBE": 2.57, "range": "0.88 eV, 43% of their mean size (0.30 eV without RPBE)", "signs": "agree"}, "rates": {"about": "By transition-state theory, at kT/h over the highest in free energy of the top and the two sides, with no tunnelling, diffusion or count of equivalent paths. Where two fragments meet, a constant is per site, and is to be multiplied by both coverages. The adsorbate's atoms vibrate harmonically on a rigid slab, with imaginary modes and those under 50 cm⁻¹ raised to that, which understates the entropy of what is loosely bound. They leave out the layer's own vibrations and the entropy of its arrangements.", "°C": [200, 300, 400], "forward": {"rev-vdW-DF2_zero_point_change_to_the_top_eV": 0.03, "rev-vdW-DF2_prefactor_over_the_top_at_300_°C_per_s": "3.9e+10", "log10_rate_constant_per_s": {"rev-vdW-DF2": [-3.6, -1.1, 0.6], "r²SCAN+rVV10": [-3.5, -1.1, 0.6], "optB88-vdW": [-3.3, -0.9, 0.7], "RPBE": [-11.0, -7.3, -4.7], "range": [7.7, 6.4, 5.4], "range_without_RPBE": [0.3, 0.2, 0.1]}}, "backward": {"rev-vdW-DF2_zero_point_change_to_the_top_eV": -0.02, "rev-vdW-DF2_prefactor_over_the_top_at_300_°C_per_s": "3.2e+12", "log10_rate_constant_per_s": {"rev-vdW-DF2": [8.4, 9.1, 9.6], "r²SCAN+rVV10": [6.1, 7.2, 8.0], "optB88-vdW": [10.5, 10.9, 11.1], "RPBE": [7.2, 8.1, 8.8], "range": [4.4, 3.7, 3.1], "range_without_RPBE": [4.4, 3.7, 3.1]}}, "from_the_gas": {"about": "Of an ideal gas that is trapped at every collision, and then either leaves or takes this step, on 15 sites a nm². It assumes a free way to where the path begins, which may be a ready hole in the layer, so the real chance may be orders of magnitude lower.", "collisions_per_site_and_s_at_10_Pa": [11000.0, 9600.0, 8900.0], "log10_chance_per_collision_if_the_way_in_is_free": {"rev-vdW-DF2": [-12.7, -11.6, -10.8], "r²SCAN+rVV10": [-11.5, -10.6, -10.0], "optB88-vdW": [-11.2, -10.3, -9.7], "RPBE": [-27.5, -23.8, -21.2], "range": [16.3, 13.5, 11.5], "range_without_RPBE": [1.5, 1.3, 1.1]}}}, "in_rev-vdW-DF2": {"apart": {"AlH(CH3)2*": "it lies clear of the slab; Al to a spectator's C (×2)", "AlH(CH3)*": "Al to 3 Al and 1 Cu; H to 1 Al; Al to a spectator's C", "CH3*": "C to 1 Al"}, "along_the_path": {"before": {"eV_against_the_top_on_the_structures_mesh": 0.0, "parting_Al1–C6_Å": 2.52, "bonded": "C to 1 Al; H to 1 Al; Al to a spectator's C"}, "top": {"eV_against_the_top_on_the_structures_mesh": 0.0, "parting_Al1–C6_Å": 2.62, "bonded": "C to 1 Al; H to 1 Al; Al to a spectator's C"}, "after": {"eV_against_the_top_on_the_structures_mesh": -0.23, "parting_Al1–C6_Å": 3.35, "bonded": "C to 1 Al; H to 1 Al; Al to a spectator's C (×2)"}}, "at_the_top": {"bonds_to_the_slab_Å": {"C6–Al(s)": [2.01], "H10–Al(s)": [1.85]}, "own_bonds_Å": {"Al1–C2": 1.97, "Al1–H10": 1.7}, "bader_charge_e": -0.08, "bader_charges_e": {"Al1": 2.21, "C2": -0.71, "C6": -0.71}, "work_function_eV": {"the_layer_alone": 4.17, "with_it": 4.19}, "wavenumbers_cm-1": "104 119 135 144 182 194 210 304 338 473 538 620 659 663 685 712 791 1084 1191 1401 1405 1408 1426 1498 2797 2927 2974 2993 3012 3018", "to_the_nearest_spectators_Å": ["Al1–C(l) 1.99", "H7–C(l) 2.36", "H7–H(l) 2.80"], "structure_Å": "Al1 0.00 0.00 2.84; C2 -0.88 -0.14 4.59; H3 -1.48 -1.05 4.75; H4 -1.56 0.72 4.72; H5 -0.13 -0.09 5.40; C6 -2.14 1.02 1.74; H7 -2.96 1.58 2.22; H8 -2.20 -0.01 2.13; H9 -1.21 1.55 2.03; H10 -0.31 -1.03 1.52; Al(s) -2.26 1.01 -0.27; Al(s) 0.00 -1.33 -0.28; C(l) 1.60 1.16 2.58; C(l) -3.69 3.79 2.60; H(l) -5.49 0.40 2.23"}}, "notes": ["AlH(CH3)2* is bound differently on the clean face (Al to 3 Al; H to 1 Al), so the two faces' values are of unlike states.", "Some of the clean face's values are from a cell of another width.", "The two faces' tops are bound in unlike ways, so their difference includes a change of path."], "doubts": ["Some of these results are doubtful; see the notes after them."], "notes_on_the_results": {"doubts": ["AlH(CH3)2*, with the layer, moves an atom of the slab by about 0.88 Å, so it doesn't simply lie on the face as that was cut.", "In rev-vdW-DF2 1 of 5 starts of AlH(CH3)2* didn't stay as they were. The lowest of those moved an atom of the surface by 1.9 Å, 0.55 eV above the given state.", "AlH(CH3)*, with the layer, moves an atom of the slab by about 0.81 Å, so it doesn't simply lie on the face as that was cut.", "In rev-vdW-DF2 1 of 3 starts of AlH(CH3)* didn't stay as they were. The lowest of those bonded to a spectator, or changed or pushed off one, 0.70 eV below the given state, which may be short-lived.", "CH3*, with the layer, moves an atom of the slab by about 0.93 Å, so it doesn't simply lie on the face as that was cut.", "On a rigid slab the saddle has no imaginary mode, so its lowest one is left out of the rates.", "The top, with the layer, moves an atom of the slab by about 0.93 Å, so it doesn't simply lie on the face as that was cut."]}, "run_times": ["a search for a fragment's layers with the learned potential PET-MAD (260 atoms): 10,960 s on 16 vCPUs (AMD EPYC).", "anneals by molecular dynamics, and relaxations with a learned potential, and not DFT (180 atoms): 95 s on one shared H100.", "relaxations with a learned potential, and not DFT (180 atoms): 2 s on one shared H100.", "rev-vdW-DF2 relaxation of a slab in our DFT code, 5 runs (180 atoms): 311 to 706 s each on 16 vCPUs (AMD EPYC).", "rev-vdW-DF2 single point on a slab in our DFT code, with a search for lower electronic states, 4 runs (180 to 190 atoms): 63 to 766 s each on 16 vCPUs (AMD EPYC, Intel Xeon).", "a search for a fragment's poses with the learned potential PET-MAD (120 atoms): 1,030 s on 16 vCPUs (AMD EPYC).", "a search for a step's saddles with the learned potential PET-MAD, 3 runs (120 to 190 atoms): 867 to 4,750 s each on 16 vCPUs (AMD EPYC, Intel Xeon).", "a search for a fragment's poses among spectators with the learned potential PET-MAD (190 atoms): 6,928 s on 16 vCPUs (Intel Xeon).", "rev-vdW-DF2 search for a saddle and its ends in our DFT code, with the learned potential PET-MAD choosing the steps, 3 runs (190 atoms): 2,035 to 3,324 s each on 16 vCPUs (AMD EPYC, Intel Xeon).", "r²SCAN+rVV10 single point on a slab in our DFT code, with a search for lower electronic states, 2 runs (180 to 190 atoms): 354 to 516 s each on 16 vCPUs (AMD EPYC, Intel Xeon).", "optB88-vdW single point on a slab in our DFT code, with a search for lower electronic states, 2 runs (180 to 190 atoms): 135 to 441 s each on 16 vCPUs (AMD EPYC, Intel Xeon).", "RPBE single point on a slab in our DFT code, with a search for lower electronic states, 2 runs (180 to 190 atoms): 92 to 119 s each on 16 vCPUs (AMD EPYC).", "rev-vdW-DF2 force constants of an adsorbate by finite differences in our DFT code, 2 runs (190 atoms): 1,169 to 2,404 s each on 16 vCPUs (Intel Xeon)."]}